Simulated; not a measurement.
{"material": "amorphous Al₂Mg₂O₅ on 4H-SiC", "family": "amorphous insulators on GaN and silicon carbide", "design": {"channel": "4H-SiC", "host": "Al", "guest": "Mg", "share": 0.5, "nitrogen": 0}, "what": "one cell of amorphous Al₂Mg₂O₅", "formula": "Al28Mg28O70", "method": "Quenched from the melt with the learned potential PET-MAD, which also gave the vibrations, and relaxed with its cell in r²SCAN (our DFT code). The gap with vibrations is from one snapshot, so its difference from the gap at rest is noisy. A gap is at Γ. It passes over one filled level for every 20 anions, and up to as many empty ones that are spread over fewer than ten atoms. The optical permittivity is from r²SCAN in VASP.", "check_against_measurements": {"summary": "Barriers for holes were compared with 18 photoemission values from three groups, mostly of simple oxides on GaN. A change of insulator within one group's values was 0.63 eV off, against 1.03 eV for predicting no change, but among the metal oxides alone it was hardly better than predicting no change. Barriers for electrons failed the same check (1.6 eV off, no better than no change), and oxynitrides, the interface's own dipole and the other properties are unchecked.", "properties": {"barrier for holes": {"bar": "missed, with an error in a change of 0.63 eV, where 0.5 was allowed and predicting no change gives 1.03", "least_change_taken_as_resolved": "0.65 eV"}}, "failed": {"barrier for electrons": "an error in a change of 1.63 eV, against a bar of 0.50 and 1.60 for predicting no change"}}, "known_limit": "Against 12 measured cases on GaN and SiC, ten of this method's conduction edges were within about 0.8 eV, as often high as low. MgO's was about 3 eV too low, and that of an oxide of Al and Ti 1.5 eV too high. So a change in the barrier for electrons between insulators was no better than predicting none.", "caveats": ["By our own rule, a cell is partly crystallised if its cations' strongest Bragg peak is over half a perfect crystal's. Glassy ones have 0.15 to 0.4 of it, and some lie between.", "The hybrid's gaps of these glasses can miss those of real films by about 2 eV either way. Silica's is 9.9 eV against a measured 8.9 (Afanas'ev and Stesmans, 2000), and MgO's barriers on GaN are 2.3 eV for holes and 0.1 for electrons, against a measured 1.2 and 2.8 (Supardan and colleagues, 2019)."], "quench_ps": 14.1, "partly_crystallised": false, "density_g_cm3": 2.693, "optical_permittivity_zz": 2.596, "gap_ev": {"r2scan": 4.004, "hse06": 5.072, "dielectric_dependent_pbe0": 7.139, "dielectric_dependent_pbe0_with_vibrations": 6.797}, "cations": {"Al": {"anions_around": 4.0, "median_bond_angstrom": 1.769}, "Mg": {"anions_around": 4.429, "median_bond_angstrom": 2.006}}, "largest_force_left_ev_angstrom": 0.056, "structure_from_learned_potential": {"lattice_angstrom": [[11.584, 0.0, 0.0], [0.0, 11.584, 0.0], [0.0, 0.0, 11.584]], "sites_fractional": [["Al", 0.108, 0.8273, 0.4106], ["Mg", 0.741, 0.2358, 0.2793], ["O", 0.8322, 0.1651, 0.5751], ["O", 0.7773, 0.5876, 0.8577], ["Mg", 0.5717, 0.4588, 0.6298], ["Al", 0.3331, 0.427, 0.5012], ["O", 0.5761, 0.5402, 0.3398], ["Al", 0.708, 0.8975, 0.9218], ["Mg", 0.6074, 0.6419, 0.7817], ["O", 0.4411, 0.6119, 0.8659], ["O", 0.8338, 0.7455, 0.6845], ["O", 0.1011, 0.9201, 0.0287], ["Mg", 0.959, 0.8038, 0.0307], ["O", 0.3618, 0.0987, 0.5706], ["Al", 0.5954, 0.1372, 0.0561], ["O", 0.4042, 0.3743, 0.6313], ["Al", 0.8891, 0.2921, 0.6384], ["O", 0.9656, 0.2077, 0.7336], ["Al", 0.252, 0.9456, 0.9741], ["Mg", 0.0257, 0.9591, 0.8649], ["O", 0.4655, 0.4698, 0.084], ["O", 0.7866, 0.9119, 0.2597], ["Mg", 0.7385, 0.6209, 0.0324], ["O", 0.5983, 0.3207, 0.2455], ["O", 0.0968, 0.2949, 0.3195], ["O", 0.9696, 0.7558, 0.189], ["O", 0.3662, 0.3506, 0.8853], ["Mg", 0.2885, 0.076, 0.7485], ["Al", 0.6781, 0.0197, 0.2676], ["Mg", 0.4913, 0.739, 0.9708], ["O", 0.9339, 0.5539, 0.0546], ["Mg", 0.6552, 0.7933, 0.5654], ["O", 0.5825, 0.7003, 0.1024], ["O", 0.3516, 0.5729, 0.4736], ["O", 0.7033, 0.4616, 0.0622], ["Al", 0.0936, 0.2963, 0.4762], ["Al", 0.7542, 0.4351, 0.8092], ["O", 0.3674, 0.847, 0.9461], ["O", 0.6206, 0.3645, 0.4988], ["Al", 0.3937, 0.0395, 0.2114], ["O", 0.9862, 0.9476, 0.6848], ["O", 0.5693, 0.2761, 0.9992], ["Al", 0.8985, 0.6705, 0.8087], ["Mg", 0.8497, 0.155, 0.8527], ["Al", 0.9251, 0.8595, 0.2916], ["O", 0.0028, 0.5115, 0.2886], ["O", 0.2195, 0.2282, 0.7413], ["Al", 0.3, 0.642, 0.3441], ["O", 0.2271, 0.4821, 0.7523], ["Al", 0.3054, 0.3489, 0.7496], ["O", 0.7936, 0.405, 0.6657], ["Mg", 0.7056, 0.7883, 0.177], ["O", 0.7815, 0.6378, 0.2217], ["O", 0.2342, 0.5404, 0.9907], ["O", 0.2237, 0.6957, 0.764], ["O", 0.5284, 0.9746, 0.2631], ["Mg", 0.3653, 0.2273, 0.003], ["O", 0.6457, 0.7519, 0.3934], ["Al", 0.4752, 0.002, 0.6065], ["O", 0.9235, 0.2888, 0.1454], ["Al", 0.2092, 0.2265, 0.2366], ["O", 0.0656, 0.3346, 0.9714], ["O", 0.9915, 0.1174, 0.941], ["O", 0.9553, 0.8061, 0.4297], ["Al", 0.8433, 0.9004, 0.7004], ["Al", 0.9631, 0.363, 0.2748], ["O", 0.185, 0.4151, 0.4981], ["Mg", 0.5108, 0.8539, 0.37], ["Al", 0.1237, 0.5869, 0.7077], ["O", 0.6066, 0.4612, 0.7912], ["O", 0.3141, 0.5511, 0.2266], ["Mg", 0.8532, 0.3949, 0.0323], ["O", 0.4193, 0.7288, 0.3231], ["O", 0.1084, 0.153, 0.5099], ["O", 0.9692, 0.362, 0.5306], ["O", 0.1919, 0.9348, 0.8064], ["O", 0.2767, 0.3157, 0.1332], ["O", 0.0109, 0.5644, 0.8065], ["O", 0.4123, 0.3385, 0.4074], ["O", 0.5064, 0.8763, 0.5319], ["O", 0.0692, 0.931, 0.291], ["O", 0.2926, 0.114, 0.3062], ["Mg", 0.467, 0.9843, 0.8999], ["Al", 0.7106, 0.6198, 0.3546], ["O", 0.6164, 0.0157, 0.965], ["Mg", 0.0866, 0.2397, 0.8363], ["Mg", 0.0688, 0.5014, 0.9594], ["Mg", 0.0877, 0.5496, 0.4377], ["O", 0.0608, 0.643, 0.5839], ["O", 0.7046, 0.1205, 0.158], ["O", 0.7033, 0.1034, 0.3873], ["Mg", 0.9885, 0.0926, 0.6042], ["Mg", 0.1202, 0.8451, 0.6706], ["O", 0.969, 0.791, 0.8666], ["O", 0.8326, 0.3514, 0.3435], ["O", 0.4243, 0.9599, 0.7417], ["O", 0.5826, 0.1112, 0.5988], ["O", 0.7501, 0.9365, 0.5857], ["Mg", 0.903, 0.6899, 0.5398], ["O", 0.4541, 0.1256, 0.1085], ["Mg", 0.4761, 0.2336, 0.5408], ["Mg", 0.237, 0.058, 0.468], ["Al", 0.1374, 0.984, 0.1656], ["Al", 0.9318, 0.6089, 0.197], ["O", 0.2851, 0.9567, 0.1388], ["O", 0.583, 0.6349, 0.6128], ["Mg", 0.5008, 0.4378, 0.9131], ["O", 0.8052, 0.9763, 0.8296], ["Al", 0.7163, 0.0796, 0.5362], ["O", 0.8061, 0.5823, 0.4617], ["Al", 0.5894, 0.3802, 0.1091], ["Al", 0.2939, 0.5818, 0.8557], ["Mg", 0.3311, 0.8249, 0.7822], ["Al", 0.0224, 0.2145, 0.0549], ["O", 0.1167, 0.136, 0.1481], ["O", 0.1813, 0.8997, 0.5183], ["O", 0.8099, 0.3191, 0.888], ["O", 0.6095, 0.7985, 0.8583], ["O", 0.1633, 0.6938, 0.3688], ["Al", 0.3096, 0.4632, 0.1049], ["O", 0.3197, 0.0785, 0.9255], ["Mg", 0.4999, 0.6507, 0.4661], ["O", 0.7838, 0.8119, 0.0256], ["Mg", 0.4837, 0.6093, 0.2033], ["Al", 0.5496, 0.3907, 0.3677], ["Mg", 0.7937, 0.4192, 0.4893]]}, "structure_after_r2scan": {"lattice_angstrom": [[11.841, 0.109, -0.034], [0.109, 11.099, 0.192], [-0.034, 0.192, 11.998]], "sites_fractional": [["Al", 0.1002, 0.8229, 0.4086], ["Mg", 0.71, 0.235, 0.3035], ["O", 0.8255, 0.166, 0.5653], ["O", 0.8097, 0.5659, 0.8754], ["Mg", 0.6799, 0.4922, 0.5816], ["Al", 0.3328, 0.4211, 0.5002], ["O", 0.567, 0.5701, 0.3582], ["Al", 0.704, 0.8927, 0.9222], ["Mg", 0.5659, 0.6365, 0.77], ["O", 0.4169, 0.6545, 0.8402], ["O", 0.849, 0.7309, 0.6949], ["O", 0.1055, 0.9083, 0.0367], ["Mg", 0.9602, 0.773, 0.0333], ["O", 0.3604, 0.0842, 0.5669], ["Al", 0.5937, 0.1337, 0.0647], ["O", 0.3889, 0.3546, 0.6244], ["Al", 0.8787, 0.2988, 0.621], ["O", 0.9546, 0.2134, 0.7209], ["Al", 0.2516, 0.9392, 0.0026], ["Mg", 0.0411, 0.9449, 0.8668], ["O", 0.4692, 0.4767, 0.0549], ["O", 0.7826, 0.9102, 0.2588], ["Mg", 0.7091, 0.6437, 0.9877], ["O", 0.5936, 0.3504, 0.2436], ["O", 0.0991, 0.2882, 0.3101], ["O", 0.9597, 0.758, 0.1937], ["O", 0.3768, 0.3176, 0.8673], ["Mg", 0.279, 0.071, 0.7628], ["Al", 0.6665, 0.0087, 0.2803], ["Mg", 0.4848, 0.7329, 0.976], ["O", 0.9581, 0.5659, 0.0658], ["Mg", 0.6537, 0.7973, 0.5701], ["O", 0.5764, 0.7216, 0.1099], ["O", 0.3424, 0.5745, 0.473], ["O", 0.71, 0.4907, 0.0712], ["Al", 0.0879, 0.2899, 0.462], ["Al", 0.7566, 0.4326, 0.8147], ["O", 0.3663, 0.8521, 0.9618], ["O", 0.6715, 0.3737, 0.4596], ["Al", 0.3913, 0.0405, 0.2064], ["O", 0.9842, 0.9412, 0.6878], ["O", 0.5973, 0.2812, 0.0129], ["Al", 0.9146, 0.6567, 0.8162], ["Mg", 0.8532, 0.1511, 0.8487], ["Al", 0.9189, 0.8599, 0.2936], ["O", 0.9766, 0.4991, 0.3021], ["O", 0.2098, 0.2229, 0.7298], ["Al", 0.2979, 0.6492, 0.3452], ["O", 0.2353, 0.4778, 0.7509], ["Al", 0.3049, 0.3366, 0.7416], ["O", 0.7938, 0.4118, 0.6745], ["Mg", 0.7181, 0.7852, 0.166], ["O", 0.7795, 0.64, 0.2507], ["O", 0.2455, 0.5445, 0.9851], ["O", 0.2095, 0.6985, 0.7556], ["O", 0.5171, 0.9788, 0.2696], ["Mg", 0.2906, 0.2432, 0.9882], ["O", 0.6399, 0.784, 0.4062], ["Al", 0.471, 0.9977, 0.6298], ["O", 0.9601, 0.316, 0.1058], ["Al", 0.2116, 0.2294, 0.2305], ["O", 0.1247, 0.3127, 0.9532], ["O", 0.9976, 0.1144, 0.9282], ["O", 0.9521, 0.7989, 0.4282], ["Al", 0.8465, 0.8918, 0.7102], ["Al", 0.9725, 0.3457, 0.2471], ["O", 0.1879, 0.402, 0.48], ["Mg", 0.4968, 0.8806, 0.3986], ["Al", 0.1239, 0.5785, 0.7059], ["O", 0.6126, 0.4708, 0.8081], ["O", 0.3351, 0.5753, 0.2207], ["Mg", 0.8494, 0.423, 0.021], ["O", 0.4044, 0.7556, 0.3471], ["O", 0.1001, 0.1428, 0.5052], ["O", 0.9642, 0.3645, 0.5134], ["O", 0.1907, 0.9299, 0.7923], ["O", 0.276, 0.3334, 0.137], ["O", 0.0267, 0.5474, 0.8123], ["O", 0.4338, 0.3455, 0.4182], ["O", 0.4955, 0.8638, 0.5605], ["O", 0.0608, 0.9323, 0.2917], ["O", 0.2977, 0.119, 0.3018], ["Mg", 0.4495, 0.0126, 0.9297], ["Al", 0.7001, 0.6462, 0.372], ["O", 0.6137, 0.0101, 0.9713], ["Mg", 0.0786, 0.2393, 0.8154], ["Mg", 0.0848, 0.4898, 0.9693], ["Mg", 0.0866, 0.543, 0.4369], ["O", 0.0582, 0.6224, 0.5812], ["O", 0.6837, 0.1215, 0.1787], ["O", 0.6799, 0.0869, 0.4016], ["Mg", 0.9812, 0.0896, 0.6012], ["Mg", 0.1279, 0.8458, 0.6657], ["O", 0.9738, 0.782, 0.8755], ["O", 0.8525, 0.3007, 0.3098], ["O", 0.4262, 0.9728, 0.7674], ["O", 0.5781, 0.1074, 0.6077], ["O", 0.7515, 0.9306, 0.599], ["Mg", 0.9047, 0.685, 0.5482], ["O", 0.4458, 0.111, 0.0856], ["Mg", 0.4643, 0.2235, 0.5431], ["Mg", 0.235, 0.0524, 0.4699], ["Al", 0.1321, 0.9763, 0.1698], ["Al", 0.92, 0.6073, 0.2039], ["O", 0.2798, 0.9488, 0.1537], ["O", 0.59, 0.6368, 0.6104], ["Mg", 0.5138, 0.3856, 0.9069], ["O", 0.7957, 0.9712, 0.8276], ["Al", 0.7094, 0.0768, 0.5448], ["O", 0.7896, 0.5851, 0.4782], ["Al", 0.5973, 0.4024, 0.1064], ["Al", 0.2869, 0.5854, 0.8468], ["Mg", 0.3302, 0.8231, 0.8014], ["Al", 0.0413, 0.2115, 0.0331], ["O", 0.1254, 0.1361, 0.1397], ["O", 0.1757, 0.8898, 0.5116], ["O", 0.8169, 0.3151, 0.8956], ["O", 0.6223, 0.7645, 0.8758], ["O", 0.1567, 0.6863, 0.3614], ["Al", 0.328, 0.4817, 0.104], ["O", 0.2838, 0.0782, 0.9357], ["Mg", 0.4785, 0.6676, 0.4902], ["O", 0.7872, 0.8038, 0.0211], ["Mg", 0.4856, 0.6595, 0.2289], ["Al", 0.5578, 0.4105, 0.3694], ["Mg", 0.836, 0.426, 0.4139]]}, "run_times": ["r²SCAN and HSE06 on the channel's crystal in our DFT code (8 atoms): 8 s on 16 vCPUs (Intel Xeon).", "melt, quench and vibrations of the glass with PET-MAD, 6 runs (126 atoms): 1,269 to 2,663 s each on 4 vCPUs (AMD EPYC, Intel Xeon).", "r²SCAN relaxation of the glass in our DFT code, 6 runs (126 atoms): 90 to 244 s each on 16 vCPUs (AMD EPYC, Intel Xeon).", "levels of the glass in our DFT code, once with HSE06 and twice with dielectric-dependent PBE0, 6 runs (126 atoms): 185 to 324 s each on 16 vCPUs (AMD EPYC).", "melt and quench of the insulator on the channel with PET-MAD, 10 runs (297 atoms): 968 to 2,097 s each on 16 vCPUs (AMD EPYC, Intel Xeon).", "r²SCAN relaxation of the stack in our DFT code, 10 runs (393 atoms): 152 to 564 s each on 16 vCPUs (AMD EPYC, Intel Xeon)."]}